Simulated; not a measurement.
{"formula": "Y3ScRh", "space_group": "C2/m", "property": "electric field gradients and quadrupole couplings", "method": {"name": "r²SCAN", "program": "dft", "known_error": "In our tests on 74 crystals, none a known magnet or with a U, 83 quadrupole couplings lay typically 10% from the measured ones, but small ones can be far off, and in four salts with nearly degenerate d orbitals Fe's Mössbauer splittings were mostly 1.6 to 3 times too large."}, "notes": ["The gradients are for atoms at rest. Vzz is the tensor's principal value of largest size. A coupling is the size of eQVzz/h, for the isotope's tabulated quadrupole moment Q (Stone, IAEA, INDC(NDS)-0833, 2021). A site's number counts its element's sites in the structure's order.", "The gradients are those of the magnetic state, whose order, uneven filling of the orbitals or slight distortion can give a site a gradient or an asymmetry that the structure's symmetry forbids. Where it makes a site's atoms differ, the largest is given. An NQR line leaves out the hyperfine field of that order, which would split it."], "caution": "Some of these results are doubtful; see the notes after them.", "structure": {"cell": {"a": 11.469, "b": 8.584, "c": 8.005, "beta": 134.08}, "sites": [["Y", "4i", 0.0517, 0, 0.2649], ["Y", "8j", 0.2422, 0.3013, 0.2054], ["Sc", "4i", 0.4513, 0, 0.6501], ["Rh", "4i", 0.2574, 0, 0.1392]], "relaxed_in": "r²SCAN", "starting_structure": "a calculated one from the Alexandria database"}, "values": {"sites": {"Y1": {"Vzz_1e21_V_per_m2": -4.62, "asymmetry": 0.81}, "Y2": {"Vzz_1e21_V_per_m2": 3.38, "asymmetry": 0.98}, "Sc": {"Vzz_1e21_V_per_m2": 2.32, "asymmetry": 0.68, "Vzz_axis": "along b", "isotope": "45Sc", "quadrupole_coupling_size_MHz": 12.4, "highest_NQR_line_MHz": 2.52}, "Rh": {"Vzz_1e21_V_per_m2": -25.4, "asymmetry": 0.12}}}, "ground_state": {"method": "r²SCAN", "program": "dft", "energy_above_hull_meV_per_atom": 73, "magnetic_order": "ferromagnetic", "kind_of_order_is_decided_in_this_method": false}, "notes_on_the_results": {"notes": ["At Y1, Y2 and Rh, a coarser mesh of k-points may change the gradient by up to a quarter, or by 0.04 × 10²¹ V/m² where it is small.", "Where the asymmetry is near 1, Vzz's sign and axis say little.", "The remaining notes are on the crystal's structure and ground state.", "The magnetic order is undecided, since a rougher run with opposed spins, which are slight within the atomic spheres, ended near or below parallel spins and wasn't followed up. DFT often gives a metal weak moments that the real one lacks, so this one's may not be real."]}, "run_times": {"this_property": ["r²SCAN single point with electric field gradients, 2 runs (10 atoms, spin-polarised): 2.0 min (9×9×9 k-mesh) and 3.1 min (1,372 k-points) on 16 vCPUs."]}}